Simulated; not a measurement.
{"formula": "BaCaPdAl", "space_group": "R3m", "property": "orbital make-up of the electronic states", "method": {"name": "r²SCAN+rVV10, with Löwdin's projections of the states", "program": "our DFT code", "known_error": "In our tests on 61 crystals, our DFT code and VASP agreed within 0.05 eV on a centre and 1 point on a share nine times in ten, but another choice of orbitals often changes a share by 10 to 60% of itself, and typically moves a centre by 0.1 eV, or by 0.3 for an early metal's d and 0.7 for a metal's p."}, "notes": ["Our DFT code projects the states on free atoms' orbitals, made orthogonal by Löwdin's method, and our own script averages over energy, so counts and shares are approximate.", "A shell's centre is the mean energy of the middle 80% of its filled states, over all its element's atoms, and its marks are the means around their 10% and 90% points. Its count includes its share of the bonds, so a formally empty shell has one too.", "Energies are from the Fermi level, and states are counted down to −12 eV, or −17 for Ba 5p and Al 3p. A shell may have gaps between its marks, so its centre is a mean and needn't be a level. Weight in a distant band can pull a mark far out, and the centre too.", "Densities of states are of both spins, and are converged to about 5%, except beside narrow peaks and in dips. Those at the Fermi level are averaged over about 0.1 eV, so beside a steep edge they take in its tail.", "The rest of the states lies in shells that aren't named, such as most elements' outer s, or in no orbital, as between the atoms. Most metals' empty p shells aren't projected on, so their neighbours' counts and shares take in part of that weight.", "The empty d shells of Ba and Ca are projected on for the shares, and not for the counts.", "The d shells of Ba and Ca are wide enough to take in part of the neighbours' states, so their weight at the Fermi level can be too high.", "These states are calculated without spin–orbit coupling, which would split Ba 5p.", "The remaining notes are on the crystal's structure and ground state.", "r²SCAN+rVV10 can give a metal moments that are too large, or that the real one lacks, and can choose the wrong order."], "caution": "The crystal's structure or ground state is in some doubt; see the notes after the results.", "values": {"filled_shells": {"Ba 5p": {"electrons_per_atom": 6.0, "centre_eV": -14.22, "lower_mark_eV": -14.5, "upper_mark_eV": -14.1}, "Pd 4d": {"electrons_per_atom": 9.5, "centre_eV": -3.4, "lower_mark_eV": -4.3, "upper_mark_eV": -2.6}, "Al 3p": {"electrons_per_atom": 2.6, "centre_eV": -2.04, "lower_mark_eV": -4.3, "upper_mark_eV": -0.2}}, "states_at_the_fermi_level_per_eV_per_atom": 0.77, "mean_states_per_eV_per_atom_in_ranges_from_the_fermi_level": {"−1.5 to 0 eV": 0.55, "−0.3 to 0 eV": 0.83, "0 to 0.3 eV": 0.84, "0 to 1.5 eV": 0.97}, "shares_at_the_fermi_level_percent": {"Al 3p": 31, "Ba 5d": 29, "Ca 3d": 14, "Pd 4d": 6, "the rest": 20}, "states_at_the_fermi_level_per_eV_per_atom_of_its_element": {"Ba 5d": 0.88, "Ca 3d": 0.43, "Pd 4d": 0.2, "Al 3p": 0.94}}, "structure": {"cell": {"a": 4.335, "c": 24.468}, "sites": [["Ba", "3a", 0, 0, 0], ["Ca", "3a", 0, 0, 0.179], ["Pd", "3a", 0, 0, 0.4358], ["Al", "3a", 0, 0, 0.7649]], "relaxed_in": "r²SCAN+rVV10", "starting_structure": "a calculated one from the Alexandria database"}, "ground_state": {"method": "r²SCAN+rVV10", "program": "our DFT code", "energy_above_hull_meV_per_atom": 110, "magnetic_order": "ferromagnetic", "kind_of_order_is_decided_in_this_method": false}, "notes_on_the_results": {"notes": ["Within 1.5 eV of the Fermi level the density of states, per eV and atom and averaged over about 0.1 eV, is highest (1.33) at +1.20 eV. Within 1.5 eV of the Fermi level it is lowest (0.32) at −1.25 eV.", "The remaining notes are on the crystal's structure and ground state.", "The magnetic order is undecided, since no order with opposed spins was tried."]}, "run_times": {"this_property": ["Our DFT code, r²SCAN+rVV10 single point with density of states, 2 runs (4 atoms, 10×10×10 k-mesh, 18×18×18 k-mesh for the density of states, spin-polarised): 2.1 to 2.4 min each on 16 vCPUs (Intel Xeon).", "Of these, the runs added for the analysis of the shells (methods run: r²SCAN+rVV10) used 39 vCPU-minutes.", "Of these, the runs added for the analysis of the Fermi level (methods run: r²SCAN+rVV10) used 34 vCPU-minutes.", "A calculation may also rest on runs that weren't added for it."]}}